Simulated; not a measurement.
{"formula": "BaSrAl4O8", "space_group": "Imm2", "property": "piezoelectric response", "method": {"name": "r²SCAN, from the Berry phases and stresses of strained cells, the Born charges and the vibrations at Γ, at 0 K", "program": "dft", "known_error": "In our tests of r²SCAN on three crystals like wurtzite, d₃₃ was 2 to 20% from the measured one, and a soft crystal's coefficients, or those whose electrons' and atoms' parts largely cancel, can be much further off."}, "notes": ["The coefficients are the independent ones of one domain, in Voigt's notation, with x along a and y in the plane of a and b. e is for a held strain, and d for a free crystal. Both change sign in the inverted crystal.", "The remaining notes are on the crystal's structure and ground state.", "The gap in r²SCAN is typically 20 to 30% too narrow, by our tests."], "structure": {"cell": {"a": 8.35, "b": 9.113, "c": 5.086}, "sites": [["Ba", "2a", 0, 0, 0], ["Sr", "2b", 0, 0.5, 0.45], ["Al", "8e", 0.203, 0.3329, 0.9679], ["O", "4c", 0.2134, 0, 0.5761], ["O", "4d", 0, 0.3289, 0.052], ["O", "8e", 0.217, 0.3227, 0.623]], "relaxed_in": "r²SCAN", "starting_structure": "a calculated one, made by putting other elements into a structure from the Materials Project or the Crystallography Open Database and relaxing it with the learned potential PET-OMat"}, "values": {"largest_longitudinal_e_C_per_m2": 1.19, "largest_longitudinal_d_pC_per_N": 10.1, "largest_shear_d_pC_per_N": 11.3, "size_of_hydrostatic_d_pC_per_N": 5.1, "largest_longitudinal_g_mV_m_per_N": 102, "largest_thickness_coupling_k2_percent": 9.8, "largest_shear_thickness_coupling_k2_percent": 7.1, "largest_clamped_film_e31f_C_per_m2": 0.75, "largest_harvesting_figure_GPa": 6.0, "e_C_per_m2": {"e15": 0.1, "e24": 0.01, "e31": -0.14, "e32": 0.21, "e33": -1.19}, "d_pC_per_N": {"d15": 1.9, "d24": 0.1, "d31": 0.5, "d32": 4.6, "d33": -10.1}, "elastic_constants_GPa": {"C11": 153, "C12": 52.8, "C13": 45.0, "C22": 194, "C23": 68.7, "C33": 151, "C44": 56.3, "C55": 50.2, "C66": 49.6}}, "ground_state": {"method": "r²SCAN", "program": "dft", "energy_above_hull_meV_per_atom": 0, "magnetic_order": "none"}, "notes_on_the_results": {"notes": ["The longitudinal e is largest in size along c, at −1.19 C/m². Of that, +0.30 comes from the electrons with the atoms held, and −1.49 from the atoms' shifts.", "A plate's most nearly longitudinal thickness vibration has a coupling k² of up to 9.8%, with the plate's normal along c. Along it, the static permittivity with the cell held is 9.7, and the stiffness against stretching is 151 GPa. A shear thickness vibration's k² is up to 7.1%, with the normal along (x, y, z) = (0.00, 0.57, 0.82). Its motion is along (x, y, z) = (0.00, 0.78, −0.63), with an e of 0.58 C/m² in size and a stiffness at zero field of 51.3 GPa. The static permittivity along that normal is 9.6.", "In a film that its substrate holds in the plane, the transverse coefficient e₃₁,f, which is the charge on its faces for a stretch in the plane, is up to 0.75 C/m² in size, with the film's normal along c. With that normal, e₃₁,f is +0.75 C/m² for a stretch along (x, y, z) = (0.00, 1.00, 0.00), against +0.21 for one across that. Of the +0.75, −0.31 comes from the electrons with the atoms held, and +1.06 from the atoms' shifts. The harvesting figure e₃₁,f²/ε is up to 6.0 GPa, with the normal along c, where the film's relative permittivity is 10.8.", "In size, the largest longitudinal d is 10.1 pC/N, along c. The largest voltage coefficient g of a plate with electrodes on its faces, which is d over the free crystal's permittivity, both along its normal, is 102 mV m/N, along c. The largest shear coefficient of any cut is 11.3 pC/N in size, with the field along (x, y, z) = (0.00, 0.58, 0.82), and the shear in a plane that contains the field. The hydrostatic coefficient, which is the polarisation that an equal pressure on all sides gives, is 5.1 pC/N in size. For a field along the polar axis, in whichever sense gives the larger result, the least of the three principal strain coefficients is −4.6 pC/N."]}, "run_times": {"this_property": ["r²SCAN DFPT Γ-point phonons, permittivity and Born charges with their ground state (14 atoms, 45 k-points, further k-points of its own for the field's response): 22 s on 16 vCPUs (AMD EPYC).", "r²SCAN single point with Berry-phase polarisation, 7 runs (14 atoms, 5×5×5 k-mesh): 17 to 22 s each on 4 vCPUs (AMD EPYC), summing to 2.4 min.", "Together these used 15 vCPU-minutes."]}}